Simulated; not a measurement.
{"formula": "YBi2O4Cl", "space_group": "P4/mmm", "property": "band gap", "method": {"name": "HSE06, without phonons or spin–orbit coupling, but for the values that name the coupling", "program": "dft", "known_error": "In our tests on 56 compounds of Tl, Pb or Bi, HSE06 without spin–orbit coupling missed the measured gap by 0.5 eV on average, and was usually too wide."}, "notes": ["The change that spin–orbit coupling makes to the gap is from HSE06 made self-consistent with it.", "In our tests on 16 gaps under 4 eV, HSE06 with the coupling was 0.2 eV narrower than measured on average, and it can be 1 eV narrower in an ionic crystal."], "values": {"band_gap_eV": 2.4, "gap_type": "indirect", "valence_top_at": "R", "conduction_bottom_at": "Γ", "least_direct_gap_eV": 2.79, "least_direct_gap_at": "Γ", "band_gap_with_spin_orbit_eV": 2.2, "least_direct_gap_with_spin_orbit_eV": 2.61}, "structure": {"cell": {"a": 3.86, "c": 8.981}, "sites": [["Y", "1a", 0, 0, 0], ["Bi", "2h", 0.5, 0.5, 0.2773], ["O", "4i", 0, 0.5, 0.1538], ["Cl", "1b", 0, 0, 0.5]], "relaxed_in": "r²SCAN", "starting_structure": "a measured one from the Crystallography Open Database"}, "measured": ["The measured optical gap is 2.5 eV, from a Tauc plot that assumes an indirect gap, at an unstated temperature, by diffuse reflectance, on a powder, taken here to be of the form with space group P4/mmm (Gabov et al., Chemical Science, 2024).", "A measured optical gap includes the effect of vibrations, which usually narrow it, by as much as 1 eV in the widest gaps. The exciton's binding lowers it too, and only some calculations include that. It can lie above a calculated one where the gap is indirect or forbidden, or where it is read from a Tauc plot, which depends on the kind of transition that is assumed."], "ground_state": {"method": "r²SCAN", "program": "dft", "energy_above_hull_meV_per_atom": 0, "band_gap_eV": 1.87, "band_gap_with_spin_orbit_eV": 1.68, "magnetic_order": "none"}, "run_times": {"this_property": ["HSE06 single point with band energies (8 atoms, 72 k-points, bands at 3 k-points): 12 s on 16 vCPUs (AMD EPYC).", "HSE06 single point (8 atoms, 36 k-points): 7 s on 16 vCPUs (AMD EPYC).", "HSE06+SOC single point (8 atoms, 36 k-points): 19 s on 16 vCPUs (AMD EPYC).", "Together these used 10 vCPU-minutes."]}}